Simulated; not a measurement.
{"formula": "Fe2MoAl", "space_group": "Fm-3m", "property": "surface energy and work function", "of": {"face": "(1 1 1)", "terminations": ["half a plane of Fe, with Al at 0.85 Å beneath it as cut", "half a plane of Fe, with Mo at 0.86 Å beneath it as cut"]}, "method": {"name": "r²SCAN on a slab", "program": "dft", "known_error": "In our r²SCAN tests on four faces of Fe and Ni, work functions were 0.25 to 1.0 eV too low, and Fe's mean surface energy matched measurement; other magnets' are untested."}, "notes": ["The slab was started in the crystal's magnetic order, and no other was tried at the face.", "The surface stress is rough: in our test on one face of a metal, it went from 0.8 to 1.9 N/m with the mesh and the thickness.", "The moments are sizes, for each element's outermost atoms, however deep those lie. Each is within a sphere whose radius is about 0.4 of its atom's shortest bond, so a change in that bond at the face changes the value by that alone.", "The cut leaves half of one plane on each side, and a face that ends in a whole plane can have very different values.", "The slab's two sides differ, so its energy and stress are their means, and any pair of numbers is in the order of the terminations.", "The slab is bare and stoichiometric. A learned potential (PET-OMat) chose its cut and starting positions, from which r²SCAN relaxed it, with its middle held. A reconstruction may have been missed, and no other thickness was tried.", "The remaining notes are on the crystal's structure and ground state.", "r²SCAN puts the magnetic metals Cr, Fe and Co too low in energy beside many of their compounds, so one that has been made can seem unstable, most of all where that element is among its competing phases.", "r²SCAN can give a metal moments that are too large, or that the real one lacks, and can choose the wrong order."], "caution": "The crystal's structure or ground state is in some doubt; see the notes after the results.", "values": {"mean_surface_energy_J_per_m2": 2.7, "work_function_eV": [3.93, 4.06], "mean_tensile_surface_stress_averaged_over_directions_N_per_m": 1.8, "outer_atoms_move_out_from_slab_middle_A": [{"Fe": -0.18}, {"Fe": -0.02}], "moment_within_spheres_of_topmost_atoms_μB": [{"Fe": 2.84}, {"Fe": 3.12}], "their_moment_within_spheres_in_the_crystal_μB": [{"Fe": 2.23}, {"Fe": 2.23}]}, "structure": {"cell": {"a": 5.921}, "sites": [["Fe", "8c", 0.25, 0.25, 0.25], ["Mo", "4a", 0, 0, 0], ["Al", "4b", 0.5, 0.5, 0.5]], "relaxed_in": "r²SCAN", "starting_structure": "a calculated one from the Materials Project", "slab": {"atoms": 24, "thickness_A": 10.3, "surface_cell": {"a": 4.21, "b": 7.22, "gamma": 90.0}}}, "ground_state": {"method": "r²SCAN", "program": "dft", "energy_above_hull_meV_per_atom": 99, "magnetic_order": "antiferromagnetic"}, "notes_on_the_results": {"notes": ["The cut breaks 19.8 Fe–Al (2.56 Å), 19.8 Fe–Fe (2.93 to 2.97 Å), 19.8 Fe–Mo (2.56 Å) and 19.8 Mo–Al (2.93 to 2.97 Å) bonds per nm², for the two new faces together.", "Another cut of this face gives 2.65 J/m², as the mean of its two sides.", "Another cut of this face gives 2.63 J/m².", "The remaining notes are on the crystal's structure and ground state.", "In its magnetic order, a distortion strains the crystal by up to 1.0%, which is averaged out in the structure that is given."]}, "run_times": {"this_property": ["The learned potential PET-OMat, first guess at the structure, which DFT may not use (8 atoms): 8 s on 4 vCPUs (Intel Xeon).", "The learned potential PET-OMat, screening and relaxations of candidate slabs, 3 runs (at most 96 atoms): from 34 s (1 face) to 1.8 min (7 faces) on 16 vCPUs (AMD EPYC), summing to 3.0 min.", "r²SCAN relaxation in a fixed cell (24 atoms, 63 k-points, spin-polarised, cell with vacuum, 5 steps): 4 s on one H100 GPU.", "r²SCAN relaxation in a fixed cell, 5 runs (spin-polarised, cell with vacuum): from 23 s (16 atoms, 81 k-points, 5 steps) to 2.1 min (48 atoms, 27 k-points, 6 steps) on 16 vCPUs (AMD EPYC), summing to 5.8 min.", "r²SCAN single point, 4 runs (spin-polarised): from 48 s (8 atoms, 2,080 k-points) to 3.8 min (24 atoms, 104 k-points, cell with vacuum) on 4 vCPUs, summing to 9.5 min.", "r²SCAN single point, 7 runs (spin-polarised): from 14 s (8 atoms, 2,028 k-points) to 2.2 min (48 atoms, 52 k-points, cell with vacuum) on 16 vCPUs (AMD EPYC), summing to 7.3 min.", "Together these used 4.9 vCPU-hours and 4 s of an H100.", "These runs were for 6 cuts of its faces together."]}}